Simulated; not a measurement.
{"formula": "NaVO2F2", "space_group": "P2_1", "property": "point defect", "of": {"defect": "F vacancy", "site": ["F", "2a", 0.3587, 0.4985, 0.2423]}, "method": {"name": "HSE06 supercell at one k-point, with the atoms held where r²SCAN left them after a search in PBEsol, and corrected for its size", "program": "VASP 6.6.1, with our DFT code for the band gap and the permittivities, and pydefect 0.10.1 for the correction", "known_error": "Seven anion vacancies' levels were 0.5 eV from measured ones on average."}, "notes": ["In such a compound of V, HSE06's gap may be too wide as well as too narrow, and the levels' depths err with it.", "The remaining notes are on the crystal's structure and ground state.", "In a chromate or an alkali metal's vanadate, the gap in r²SCAN can be too wide, as four were by 15 to 23% in our tests."], "caution": "Some of these results are doubtful; see the notes after them.", "values": {"host_band_gap_eV": 3.86, "stable_charges": [1, 0], "further_charges_may_be_stable": true, "transition_levels": [{"charges": "+1/0", "above_valence_band_eV": 2.39, "below_conduction_band_eV": 1.47}]}, "structure": {"cell": {"a": 6.38, "b": 3.532, "c": 7.151, "beta": 109.55}, "sites": [["Na", "2a", 0.1294, 0, 0.2143], ["V", "2a", 0.3638, 0.0394, 0.7854], ["O", "2a", 0.2162, 0.0427, 0.5582], ["O", "2a", 0.4065, 0.5116, 0.8598], ["F", "2a", 0.1237, 0.9988, 0.8873], ["F", "2a", 0.3587, 0.4985, 0.2423]], "relaxed_in": "r²SCAN", "starting_structure": "a measured one from the Crystallography Open Database"}, "ground_state": {"method": "r²SCAN", "program": "our DFT code", "energy_above_hull_meV_per_atom": 0, "magnetic_order": "none"}, "notes_on_the_results": {"notes": ["Charges from +1 to −1 were calculated, in a supercell of 72 atoms whose images lie 9.5 Å apart. There, at one mean-value k-point, away from Γ, VASP relaxed six defect structures with PBEsol, and then, with r²SCAN, the best at each charge that the defect held. A relaxation stops, often at its first step in the second functional, once it is predicted to gain under 4 meV more in the first or 8 meV in the second, and that gain is counted. One that runs out of steps may have up to 50 meV left. The size correction (after Kumagai and Oba) uses a static permittivity of 6 to 23 by axis. Of two sites it is on the one that is lowest at a charge of +1, by 0.08 eV in PBEsol. Its other charges were started only there, and on another site its levels may differ.", "VASP then ran HSE06 on two of the defect's structures and on the perfect cell, with the atoms held. Those are the states that were stable in r²SCAN or might become so, and the hybrid hasn't tested any other charge. The valence-band top is the perfect cell's highest level, moved by r²SCAN's step from its k-point to the true top, and the gap of 3.9 eV is HSE06's by our DFT code.", "As the Fermi level rises through the gap, the defect's charge goes from +1 to 0. (+1/0) lies 2.39 eV above the valence-band top and 1.47 eV below the conduction-band bottom. No negative state was found to be stable in the gap (but no starting structure put a second electron into the first one's distortion).", "Counting from the valence-band top, the study from r²SCAN's energies, in the same gap, has (+1/0) at 2.51 eV. That study's energy at a charge of 0 isn't plain r²SCAN's, whose self-interaction tends to spread a carrier. The trapped electron's energy is taken from its orbital, as calculated in the same structure without that carrier.", "At a charge of +1, its nearest V (at first 1.85 Å away) moves about 0.25 Å outwards, and its nearest Na (at first 2.26 Å away) moves about 0.1 Å outwards. At a charge of 0, with one unpaired electron and 71% of the atoms' spin on one V, its nearest V (at first 1.85 Å away) moves about 0.3 Å outwards, and its nearest Na (at first 2.26 Å away) moves about 0.1 Å outwards.", "At a charge of 0, HSE06 leaves a force of 0.9 eV/Å, net of any in the perfect cell, on an atom, so that state might gain up to some tenths of an eV by relaxing. With self-interaction taken out, the study in r²SCAN traps an electron 1.36 eV from the conduction-band bottom, at a charge of 0. Methods can differ by half an eV or more on such a carrier, even on one structure.", "The study in r²SCAN has these doubts, which the hybrid hasn't tested. With the Fermi level at the valence-band top, O on F's site and a distant vacancy of O together cost 4.1 eV less, so there this vacancy may turn into such a pair."]}, "run_times": {"this_property": ["Our DFT code, r²SCAN single point (12 atoms, 60 k-points): 9 s on 4 vCPUs (AMD EPYC).", "Our DFT code, HSE06 single point with band energies (12 atoms, 60 k-points, bands at 4 k-points): 59 s on 16 vCPUs (AMD EPYC).", "Our DFT code, r²SCAN single point with band energies (12 atoms, 128 k-points, bands at 4 k-points): 13 s on 4 vCPUs (AMD EPYC).", "Our DFT code, r²SCAN DFPT Γ-point phonons, permittivity and Born charges with their ground state (12 atoms, 60 k-points, further k-points of its own for the field's response): 30 s on 16 vCPUs (AMD EPYC).", "pydefect, finite-size charge corrections, 9 runs: 2 to 4 s each on 4 vCPUs (AMD EPYC), summing to 26 s.", "Its runs, timed or not, include those on the perfect crystal, and the semilocal search for the defect's structures."]}}